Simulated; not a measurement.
{"formula": "Rb2VF5", "space_group": "P4/mmm", "property": "electric field gradients and quadrupole couplings", "method": {"name": "r²SCAN+U (U = 1 eV on V)", "program": "dft", "known_error": "In our tests on 74 crystals, none a known magnet or with a U, 83 quadrupole couplings lay typically 10% from the measured ones, but small ones can be far off, and in four salts with nearly degenerate d orbitals Fe's Mössbauer splittings were mostly 1.6 to 3 times too large."}, "notes": ["The gradients are for atoms at rest. Vzz is the tensor's principal value of largest size. A coupling is the size of eQVzz/h, for the isotope's tabulated quadrupole moment Q (Stone, IAEA, INDC(NDS)-0833, 2021). A site's number counts its element's sites in the structure's order.", "The gradients are those of the magnetic state, whose order, uneven filling of the orbitals or slight distortion can give a site a gradient or an asymmetry that the structure's symmetry forbids. Where it makes a site's atoms differ, the largest is given. An NQR line leaves out the hyperfine field of that order, which would split it.", "The remaining notes are on the crystal's structure and ground state.", "In our tests on five chlorides and bromides, the gap in r²SCAN with a U was up to 1.5 eV too narrow. We have tested no fluoride, whose gap may be several eV too narrow.", "r²SCAN+U can choose the wrong magnetic order, or give one to a crystal that really has none."], "caution": "The crystal's structure or ground state is in some doubt; see the notes after the results.", "values": {"sites": {"Rb": {"Vzz_1e21_V_per_m2": 3.53, "asymmetry": 0.11, "isotope": "87Rb", "quadrupole_coupling_size_MHz": 11.4, "highest_NQR_line_MHz": 5.71}, "V": {"Vzz_1e21_V_per_m2": -6.5, "asymmetry": 0.0, "Vzz_axis": "along c (towards a neighbouring F)", "isotope": "51V", "quadrupole_coupling_size_MHz": 8.18, "highest_NQR_line_MHz": 1.75}, "F1": {"Vzz_1e21_V_per_m2": 9.61, "asymmetry": 0.0}, "F2": {"Vzz_1e21_V_per_m2": 4.91, "asymmetry": 0.56}}}, "structure": {"cell": {"a": 6.173, "c": 3.994}, "sites": [["Rb", "2e", 0, 0.5, 0.5], ["V", "1a", 0, 0, 0], ["F", "1b", 0, 0, 0.5], ["F", "4j", 0.2189, 0.2189, 0]], "relaxed_in": "r²SCAN+U (U = 1 eV on V)", "starting_structure": "a calculated one, made by putting other elements into a structure from the Materials Project or the Crystallography Open Database and relaxing it with the learned potential PET-OMat"}, "ground_state": {"method": "r²SCAN+U", "program": "dft", "energy_above_hull_meV_per_atom": 0, "magnetic_order": "antiferromagnetic"}, "notes_on_the_results": {"notes": ["By Löwdin's projections, V's d orbitals hold 3.13 electrons, and dxy + dx²−y² − (dxz + dyz)/2 − dz² is −0.71, with z along the axis of Vzz. These counts move charge from anions to cations, so they compare only between sites with like neighbours, and to about 0.03 electron. A positive imbalance makes Vzz more positive, but uneven p orbitals, which aren't counted, often outweigh it.", "The remaining notes are on the crystal's structure and ground state.", "The electrons with a U may settle in several states, and this is the lowest that a search found in this cell."]}, "run_times": {"this_property": ["r²SCAN+U single point with electric field gradients (16 atoms, 5×5×5 k-mesh, spin-polarised): 34 s on 4 vCPUs (Intel Xeon).", "r²SCAN+U single point (16 atoms, 5×5×5 k-mesh, spin-polarised): 37 s on 4 vCPUs (Intel Xeon).", "Together these used 4.7 vCPU-minutes."]}}